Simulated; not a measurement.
{"formula": "CaCu2GaS4", "space_group": "I-42m", "property": "band gap", "method": {"name": "HSE06, without phonons or spin–orbit coupling", "program": "dft", "known_error": "In our tests HSE06 left no gap in two magnets that are measured to have one of about 1 eV or more."}, "notes": ["The calculation keeps the crystal's symmetry, so it could miss a gap that needs orbitals or charges to order, or atoms to pair."], "caution": "The crystal's structure or ground state is in some doubt; see the notes after the results.", "values": {"band_gap_eV": 0.0, "sizes_of_the_largest_moments_within_atomic_spheres_μB": {"Cu": 0.22}}, "structure": {"cell": {"a": 6.326, "c": 7.528}, "sites": [["Ca", "2a", 0, 0, 0], ["Cu", "4d", 0, 0.5, 0.25], ["Ga", "2b", 0, 0, 0.5], ["S", "8i", 0.2077, 0.2077, 0.3274]], "relaxed_in": "r²SCAN", "starting_structure": "a calculated one from the Alexandria database"}, "ground_state": {"method": "r²SCAN", "program": "dft", "energy_above_hull_meV_per_atom": 97, "band_gap_eV": 0.0, "magnetic_order": "antiferromagnetic", "kind_of_order_is_decided_in_this_method": false}, "notes_on_the_results": {"notes": ["The remaining notes are on the crystal's structure and ground state.", "The magnetic order is undecided, since the lowest states are too close to rank with confidence. Only some starts reach its moments, and DFT often gives such a metal moments that the real one lacks, so this one's may not be real."]}, "run_times": {"this_property": ["HSE06 single point with band energies (16 atoms, 54 k-points, bands at 8 k-points, spin-polarised): 4.3 min on 16 vCPUs (Intel Xeon).", "PBEsol+U single point (16 atoms, 8 k-points, spin-polarised): 8 s on 4 vCPUs (Intel Xeon).", "HSE06 single point (16 atoms, 54 k-points, spin-polarised): 2.3 min on 16 vCPUs (Intel Xeon).", "Together these used 1.8 vCPU-hours."]}}